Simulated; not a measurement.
{"formula": "TlAgRe2O8", "space_group": "C2/m", "property": "Bader charges", "method": {"name": "r²SCAN+rVV10, with Bader's analysis of the density", "program": "our DFT code", "known_error": "In our tests on over 100 crystals, our DFT code's and VASP's mean charges of an element differed by 0.01 e in the median, and by about 0.3 e at most, in perchlorates, where our DFT code's match a calculation with all the electrons."}, "notes": ["Sites are numbered by element in the order of the structure's list, and are given only where an element's atoms differ by 0.05 e or more.", "A Bader charge is not an oxidation state: in a salt it's usually smaller, and in an alloy it also counts how the atoms share the space.", "Our own script averages the atoms' charges, and gives any maximum of the density on a bond between two like atoms of a non-metal or metalloid to those atoms.", "The values leave out spin–orbit coupling.", "The remaining notes are on the crystal's structure and ground state.", "r²SCAN+rVV10 puts Cu's and Ag's filled d levels too high, so such a compound's gap is typically 0.8 to 1.5 eV too narrow, and can close."], "caution": "The crystal's structure or ground state is in some doubt; see the notes after the results.", "structure": {"cell": {"a": 10.422, "b": 5.68, "c": 6.978, "beta": 112.49}, "sites": [["Tl", "2a", 0, 0, 0], ["Ag", "2d", 0, 0.5, 0.5], ["Re", "4i", 0.2189, 0, 0.6881], ["O", "4i", 0.1593, 0, 0.4198], ["O", "4i", 0.3985, 0, 0.788], ["O", "8j", 0.1546, 0.2464, 0.7685]], "relaxed_in": "r²SCAN+rVV10", "starting_structure": "a calculated one from the Alexandria database"}, "values": {"mean_charges_e": {"Tl": 0.91, "Ag": 0.81, "Re": 2.89, "O": -0.94}, "charges_of_unlike_sites_e": {"O1": -0.97, "O2": -0.92, "O3": -0.93}, "mean_basin_volumes_Å3": {"Tl": 27.2, "Ag": 18.1, "Re": 11.4, "O": 15.3}}, "ground_state": {"method": "r²SCAN+rVV10", "program": "our DFT code", "energy_above_hull_meV_per_atom": 44, "magnetic_order": "none"}, "notes_on_the_results": {"notes": ["The remaining notes are on the crystal's structure and ground state.", "The crystal's relaxation moved far from the starting structure.", "The crystal's strongest bonds, judged by their lengths, formed layers before its relaxation, and now form a three-dimensional network."]}, "run_times": {"this_property": ["Our DFT code, r²SCAN+rVV10 single point with Bader charges (12 atoms, 245 k-points): 11 s on 16 vCPUs (Intel Xeon)."]}}